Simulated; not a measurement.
{"material": "amorphous Ga₀.₈Al₀.₂O₁.₅ on GaN", "family": "amorphous insulators on GaN and silicon carbide", "design": {"channel": "GaN", "host": "Ga", "guest": "Al", "share": 0.2, "nitrogen": 0}, "what": "one periodic stack of amorphous Ga₀.₈Al₀.₂O₁.₅ and GaN(0001), with two interfaces", "formula": "Al10Ga160H18N120O84", "method": "Quenched from the melt with the learned potential PET-MAD, and partly relaxed in r²SCAN with the channel's inner planes held. The barriers use this stack's line-up, HSE06 edges for the channel, and dielectric-dependent PBE0 edges for the vibrating glass. The channel is two mirrored halves, whose backs are capped with hydrogen and face each other across a gap.", "check_against_measurements": {"summary": "Barriers for holes were compared with 18 photoemission values from three groups, mostly of simple oxides on GaN. A change of insulator within one group's values was 0.63 eV off, against 1.03 eV for predicting no change, but among the metal oxides alone it was hardly better than predicting no change. Barriers for electrons failed the same check (1.6 eV off, no better than no change), and oxynitrides, the interface's own dipole and the other properties are unchecked.", "properties": {"barrier for holes": {"bar": "missed, with an error in a change of 0.63 eV, where 0.5 was allowed and predicting no change gives 1.03", "least_change_taken_as_resolved": "0.65 eV"}}, "failed": {"barrier for electrons": "an error in a change of 1.63 eV, against a bar of 0.50 and 1.60 for predicting no change"}}, "known_limit": "Against 12 measured cases on GaN and SiC, ten of this method's conduction edges were within about 0.8 eV, as often high as low. MgO's was about 3 eV too low, and that of an oxide of Al and Ti 1.5 eV too high. So a change in the barrier for electrons between insulators was no better than predicting none.", "caveats": ["By our own rule, a cell is partly crystallised if its cations' strongest Bragg peak is over half a perfect crystal's. Glassy ones have 0.15 to 0.4 of it, and some lie between.", "The hybrid's gaps of these glasses can miss those of real films by about 2 eV either way. Silica's is 9.9 eV against a measured 8.9 (Afanas'ev and Stesmans, 2000), and MgO's barriers on GaN are 2.3 eV for holes and 0.1 for electrons, against a measured 1.2 and 2.8 (Supardan and colleagues, 2019)."], "against_photoemission": "This very pair wasn't compared. In the check's Ga₂O₃ on GaN, the insulator's conduction edge over the channel's valence edge is 0.38 eV below one group's measured value, and the barrier for holes is within 0.1 eV of one group's measured value. This design may miss by another amount.", "quench_ps": 14.1, "partly_crystallised": false, "strongest_bragg_peak_of_the_cations": 0.224, "barriers_ev": {"electrons": 0.54, "holes": 1.318}, "r2scan_gap_at_one_k_point_ev": 2.375, "largest_force_left_ev_angstrom": 0.105, "structure_from_learned_potential": {"lattice_angstrom": [[9.567, 5.524, 0.0], [-9.567, 5.524, 0.0], [0.0, 0.0, 45.975]], "sites_fractional": [["Ga", 0.9983, 0.5009, 0.6103], ["Ga", 0.173, 0.8331, 0.6093], ["Ga", 0.0048, 0.9978, 0.6113], ["Ga", 0.1681, 0.3285, 0.6099], ["Ga", 0.3302, 0.6586, 0.6088], ["Ga", 0.341, 0.1687, 0.6084], ["Ga", 0.506, 0.5009, 0.6077], ["Ga", 0.665, 0.833, 0.6109], ["Ga", 0.5048, 0.0031, 0.6081], ["Ga", 0.6717, 0.3341, 0.611], ["Ga", 0.8326, 0.6673, 0.611], ["Ga", 0.8363, 0.1744, 0.6116], ["N", 0.1673, 0.6647, 0.5953], ["N", 0.3366, 0.0005, 0.5952], ["N", 0.1689, 0.1625, 0.5959], ["N", 0.3358, 0.4953, 0.5954], ["N", 0.4979, 0.8304, 0.5966], ["N", 0.5066, 0.3349, 0.5955], ["N", 0.6698, 0.6715, 0.5957], ["N", 0.836, 0.002, 0.5988], ["N", 0.6695, 0.1694, 0.5951], ["N", 0.8327, 0.5013, 0.5962], ["N", 0.0027, 0.8307, 0.5971], ["N", 0.0064, 0.3376, 0.5966], ["Ga", 0.1663, 0.6661, 0.5535], ["Ga", 0.3336, 0.9999, 0.5532], ["Ga", 0.1667, 0.166, 0.5537], ["Ga", 0.3332, 0.499, 0.5534], ["Ga", 0.4997, 0.8327, 0.5538], ["Ga", 0.5014, 0.3334, 0.5534], ["Ga", 0.6676, 0.6678, 0.5536], ["Ga", 0.8339, 0.0008, 0.555], ["Ga", 0.6675, 0.1679, 0.5535], ["Ga", 0.833, 0.5001, 0.554], ["Ga", 0.0002, 0.8328, 0.5543], ["Ga", 0.0009, 0.3342, 0.5542], ["N", 0.0, 0.5, 0.5399], ["N", 0.1667, 0.8333, 0.5399], ["N", 0.0, 0.0, 0.5399], ["N", 0.1667, 0.3333, 0.5399], ["N", 0.3333, 0.6667, 0.5399], ["N", 0.3333, 0.1667, 0.5399], ["N", 0.5, 0.5, 0.5399], ["N", 0.6667, 0.8333, 0.5399], ["N", 0.5, 0.0, 0.5399], ["N", 0.6667, 0.3333, 0.5399], ["N", 0.8333, 0.6667, 0.5399], ["N", 0.8333, 0.1667, 0.5399], ["Ga", 0.0, 0.5, 0.4973], ["Ga", 0.1667, 0.8333, 0.4973], ["Ga", 0.0, 0.0, 0.4973], ["Ga", 0.1667, 0.3333, 0.4973], ["Ga", 0.3333, 0.6667, 0.4973], ["Ga", 0.3333, 0.1667, 0.4973], ["Ga", 0.5, 0.5, 0.4973], ["Ga", 0.6667, 0.8333, 0.4973], ["Ga", 0.5, 0.0, 0.4973], ["Ga", 0.6667, 0.3333, 0.4973], ["Ga", 0.8333, 0.6667, 0.4973], ["Ga", 0.8333, 0.1667, 0.4973], ["N", 0.1667, 0.6667, 0.4834], ["N", 0.3333, 1.0, 0.4834], ["N", 0.1667, 0.1667, 0.4834], ["N", 0.3333, 0.5, 0.4834], ["N", 0.5, 0.8333, 0.4834], ["N", 0.5, 0.3333, 0.4834], ["N", 0.6667, 0.6667, 0.4834], ["N", 0.8333, 1.0, 0.4834], ["N", 0.6667, 0.1667, 0.4834], ["N", 0.8333, 0.5, 0.4834], ["N", 0.0, 0.8333, 0.4834], ["N", 1.0, 0.3333, 0.4834], ["Ga", 0.1667, 0.6667, 0.4408], ["Ga", 0.3333, 1.0, 0.4408], ["Ga", 0.1667, 0.1667, 0.4408], ["Ga", 0.3333, 0.5, 0.4408], ["Ga", 0.5, 0.8333, 0.4408], ["Ga", 0.5, 0.3333, 0.4408], ["Ga", 0.6667, 0.6667, 0.4408], ["Ga", 0.8333, 1.0, 0.4408], ["Ga", 0.6667, 0.1667, 0.4408], ["Ga", 0.8333, 0.5, 0.4408], ["Ga", 0.0, 0.8333, 0.4408], ["Ga", 1.0, 0.3333, 0.4408], ["N", 0.0, 0.5, 0.4269], ["N", 0.1667, 0.8333, 0.4269], ["N", 0.0, 0.0, 0.4269], ["N", 0.1667, 0.3333, 0.4269], ["N", 0.3333, 0.6667, 0.4269], ["N", 0.3333, 0.1667, 0.4269], ["N", 0.5, 0.5, 0.4269], ["N", 0.6667, 0.8333, 0.4269], ["N", 0.5, 0.0, 0.4269], ["N", 0.6667, 0.3333, 0.4269], ["N", 0.8333, 0.6667, 0.4269], ["N", 0.8333, 0.1667, 0.4269], ["Ga", 0.0, 0.5, 0.3843], ["Ga", 0.1667, 0.8333, 0.3843], ["Ga", 0.0, 0.0, 0.3843], ["Ga", 0.1667, 0.3333, 0.3843], ["Ga", 0.3333, 0.6667, 0.3843], ["Ga", 0.3333, 0.1667, 0.3843], ["Ga", 0.5, 0.5, 0.3843], ["Ga", 0.6667, 0.8333, 0.3843], ["Ga", 0.5, 0.0, 0.3843], ["Ga", 0.6667, 0.3333, 0.3843], ["Ga", 0.8333, 0.6667, 0.3843], ["Ga", 0.8333, 0.1667, 0.3843], ["N", 0.1667, 0.6667, 0.3704], ["N", 0.3333, 1.0, 0.3704], ["N", 0.1667, 0.1667, 0.3704], ["N", 0.3333, 0.5, 0.3704], ["N", 0.5, 0.8333, 0.3704], ["N", 0.5, 0.3333, 0.3704], ["N", 0.6667, 0.6667, 0.3704], ["N", 0.8333, 1.0, 0.3704], ["N", 0.6667, 0.1667, 0.3704], ["N", 0.8333, 0.5, 0.3704], ["N", 0.0, 0.8333, 0.3704], ["N", 1.0, 0.3333, 0.3704], ["H", 0.3333, 1.0, 0.3482], ["H", 0.1667, 0.1667, 0.3482], ["H", 0.3333, 0.5, 0.3482], ["H", 0.5, 0.8333, 0.3482], ["H", 0.6667, 0.6667, 0.3482], ["H", 0.6667, 0.1667, 0.3482], ["H", 0.8333, 0.5, 0.3482], ["H", 0.0, 0.8333, 0.3482], ["H", 1.0, 0.3333, 0.3482], ["Ga", 0.0033, 0.4994, 0.9992], ["Ga", 0.1689, 0.8291, 0.9983], ["Ga", 0.0039, 0.9944, 0.0028], ["Ga", 0.1625, 0.3272, 0.0002], ["Ga", 0.3444, 0.6673, 0.9985], ["Ga", 0.3311, 0.1679, 0.9999], ["Ga", 0.5046, 0.5018, 0.0009], ["Ga", 0.6768, 0.8358, 0.0023], ["Ga", 0.5017, 0.9997, 0.0011], ["Ga", 0.6656, 0.3311, 0.0009], ["Ga", 0.8374, 0.664, 0.9995], ["Ga", 0.8327, 0.1674, 0.0008], ["N", 0.1739, 0.6642, 0.013], ["N", 0.3325, 0.9997, 0.0126], ["N", 0.1671, 0.1661, 0.0153], ["N", 0.333, 0.4966, 0.0125], ["N", 0.5055, 0.8341, 0.0143], ["N", 0.4996, 0.3333, 0.0142], ["N", 0.6711, 0.6643, 0.015], ["N", 0.84, 0.0051, 0.0146], ["N", 0.6655, 0.1647, 0.0148], ["N", 0.8348, 0.4955, 0.0136], ["N", 0.0043, 0.8266, 0.0152], ["N", 0.0, 0.3334, 0.0143], ["Ga", 0.1677, 0.6664, 0.0557], ["Ga", 0.3323, 0.9996, 0.0559], ["Ga", 0.167, 0.167, 0.057], ["Ga", 0.3331, 0.4998, 0.0559], ["Ga", 0.5002, 0.8331, 0.0566], ["Ga", 0.4998, 0.3333, 0.0565], ["Ga", 0.6677, 0.6659, 0.0569], ["Ga", 0.8345, 0.0012, 0.0569], ["Ga", 0.6666, 0.1665, 0.0569], ["Ga", 0.8339, 0.4997, 0.0561], ["Ga", 0.0007, 0.8316, 0.0568], ["Ga", 0.0001, 0.3338, 0.0565], ["N", 0.0, 0.5, 0.0704], ["N", 0.1667, 0.8333, 0.0704], ["N", 0.0, 0.0, 0.0704], ["N", 0.1667, 0.3333, 0.0704], ["N", 0.3333, 0.6667, 0.0704], ["N", 0.3333, 0.1667, 0.0704], ["N", 0.5, 0.5, 0.0704], ["N", 0.6667, 0.8333, 0.0704], ["N", 0.5, 0.0, 0.0704], ["N", 0.6667, 0.3333, 0.0704], ["N", 0.8333, 0.6667, 0.0704], ["N", 0.8333, 0.1667, 0.0704], ["Ga", 0.0, 0.5, 0.113], ["Ga", 0.1667, 0.8333, 0.113], ["Ga", 0.0, 0.0, 0.113], ["Ga", 0.1667, 0.3333, 0.113], ["Ga", 0.3333, 0.6667, 0.113], ["Ga", 0.3333, 0.1667, 0.113], ["Ga", 0.5, 0.5, 0.113], ["Ga", 0.6667, 0.8333, 0.113], ["Ga", 0.5, 0.0, 0.113], ["Ga", 0.6667, 0.3333, 0.113], ["Ga", 0.8333, 0.6667, 0.113], ["Ga", 0.8333, 0.1667, 0.113], ["N", 0.1667, 0.6667, 0.1269], ["N", 0.3333, 1.0, 0.1269], ["N", 0.1667, 0.1667, 0.1269], ["N", 0.3333, 0.5, 0.1269], ["N", 0.5, 0.8333, 0.1269], ["N", 0.5, 0.3333, 0.1269], ["N", 0.6667, 0.6667, 0.1269], ["N", 0.8333, 1.0, 0.1269], ["N", 0.6667, 0.1667, 0.1269], ["N", 0.8333, 0.5, 0.1269], ["N", 0.0, 0.8333, 0.1269], ["N", 1.0, 0.3333, 0.1269], ["Ga", 0.1667, 0.6667, 0.1695], ["Ga", 0.3333, 1.0, 0.1695], ["Ga", 0.1667, 0.1667, 0.1695], ["Ga", 0.3333, 0.5, 0.1695], ["Ga", 0.5, 0.8333, 0.1695], ["Ga", 0.5, 0.3333, 0.1695], ["Ga", 0.6667, 0.6667, 0.1695], ["Ga", 0.8333, 1.0, 0.1695], ["Ga", 0.6667, 0.1667, 0.1695], ["Ga", 0.8333, 0.5, 0.1695], ["Ga", 0.0, 0.8333, 0.1695], ["Ga", 1.0, 0.3333, 0.1695], ["N", 0.0, 0.5, 0.1834], ["N", 0.1667, 0.8333, 0.1834], ["N", 0.0, 0.0, 0.1834], ["N", 0.1667, 0.3333, 0.1834], ["N", 0.3333, 0.6667, 0.1834], ["N", 0.3333, 0.1667, 0.1834], ["N", 0.5, 0.5, 0.1834], ["N", 0.6667, 0.8333, 0.1834], ["N", 0.5, 0.0, 0.1834], ["N", 0.6667, 0.3333, 0.1834], ["N", 0.8333, 0.6667, 0.1834], ["N", 0.8333, 0.1667, 0.1834], ["Ga", 0.0, 0.5, 0.226], ["Ga", 0.1667, 0.8333, 0.226], ["Ga", 0.0, 0.0, 0.226], ["Ga", 0.1667, 0.3333, 0.226], ["Ga", 0.3333, 0.6667, 0.226], ["Ga", 0.3333, 0.1667, 0.226], ["Ga", 0.5, 0.5, 0.226], ["Ga", 0.6667, 0.8333, 0.226], ["Ga", 0.5, 0.0, 0.226], ["Ga", 0.6667, 0.3333, 0.226], ["Ga", 0.8333, 0.6667, 0.226], ["Ga", 0.8333, 0.1667, 0.226], ["N", 0.1667, 0.6667, 0.2399], ["N", 0.3333, 1.0, 0.2399], ["N", 0.1667, 0.1667, 0.2399], ["N", 0.3333, 0.5, 0.2399], ["N", 0.5, 0.8333, 0.2399], ["N", 0.5, 0.3333, 0.2399], ["N", 0.6667, 0.6667, 0.2399], ["N", 0.8333, 1.0, 0.2399], ["N", 0.6667, 0.1667, 0.2399], ["N", 0.8333, 0.5, 0.2399], ["N", 0.0, 0.8333, 0.2399], ["N", 1.0, 0.3333, 0.2399], ["H", 0.3333, 1.0, 0.2621], ["H", 0.1667, 0.1667, 0.2621], ["H", 0.3333, 0.5, 0.2621], ["H", 0.5, 0.8333, 0.2621], ["H", 0.6667, 0.6667, 0.2621], ["H", 0.6667, 0.1667, 0.2621], ["H", 0.8333, 0.5, 0.2621], ["H", 0.0, 0.8333, 0.2621], ["H", 1.0, 0.3333, 0.2621], ["Ga", 0.6503, 0.6866, 0.877], ["O", 0.2299, 0.8384, 0.6479], ["O", 0.6207, 0.3005, 0.9614], ["O", 0.3372, 0.4929, 0.8241], ["Ga", 0.52, 0.3334, 0.6745], ["Al", 0.5654, 0.6882, 0.9446], ["Al", 0.4976, 0.7741, 0.7662], ["O", 0.3714, 0.1693, 0.6484], ["O", 0.6564, 0.7914, 0.8422], ["Ga", 0.1734, 0.6649, 0.6646], ["O", 0.3559, 0.3208, 0.6914], ["O", 0.4496, 0.5986, 0.6939], ["O", 0.5324, 0.0285, 0.6482], ["O", 0.2093, 0.1911, 0.7495], ["O", 0.6091, 0.8571, 0.7348], ["Ga", 0.3901, 0.9125, 0.874], ["O", 0.3927, 0.2718, 0.8001], ["Ga", 0.751, 0.4324, 0.8257], ["Ga", 0.6402, 0.6624, 0.6742], ["Ga", 0.141, 0.4024, 0.82], ["O", 0.6785, 0.1753, 0.9054], ["O", 0.8818, 0.0152, 0.7466], ["O", 0.6463, 0.7462, 0.778], ["O", 0.7741, 0.8114, 0.6992], ["O", 0.3627, 0.0627, 0.8692], ["O", 0.8877, 0.6065, 0.8101], ["O", 0.345, 0.9875, 0.8086], ["O", 0.0358, 0.9745, 0.9647], ["O", 0.6837, 0.3609, 0.652], ["Al", 0.9825, 0.3262, 0.9453], ["O", 0.6875, 0.7422, 0.9153], ["O", 0.1253, 0.8942, 0.746], ["O", 0.938, 0.2691, 0.7446], ["O", 0.4184, 0.8666, 0.6906], ["Ga", 0.3439, 0.2092, 0.8873], ["O", 0.1922, 0.3056, 0.6494], ["O", 0.3617, 0.6272, 0.7464], ["O", 0.1639, 0.6286, 0.7037], ["O", 0.46, 0.8064, 0.8021], ["O", 0.8331, 0.3714, 0.8583], ["Al", 0.9932, 0.5548, 0.7886], ["O", 0.4607, 0.5782, 0.8824], ["O", 0.5734, 0.2087, 0.6959], ["O", 0.3804, 0.1078, 0.7471], ["O", 0.9778, 0.7301, 0.6946], ["Ga", 0.2747, 0.75, 0.8135], ["O", 0.1965, 0.7925, 0.9588], ["O", 0.5016, 0.9965, 0.96], ["O", 0.0004, 0.5875, 0.9017], ["O", 0.9351, 0.0412, 0.9231], ["Ga", 0.8416, 0.218, 0.7829], ["O", 0.6139, 0.3491, 0.7549], ["O", 0.1089, 0.288, 0.9609], ["O", 0.9097, 0.8782, 0.8112], ["Ga", 0.9914, 0.7165, 0.7343], ["O", 0.9931, 0.306, 0.9073], ["O", 0.8683, 0.6709, 0.9606], ["O", 0.9624, 0.105, 0.8589], ["O", 0.9991, 0.5653, 0.7496], ["O", 0.7905, 0.6566, 0.8647], ["Ga", 0.3704, 0.9953, 0.6692], ["O", 0.724, 0.084, 0.6941], ["Ga", 0.4026, 0.2838, 0.7616], ["Ga", 0.2826, 0.9339, 0.771], ["O", 0.7648, 0.0503, 0.8072], ["Ga", 0.0147, 0.6693, 0.9397], ["Ga", 0.0222, 0.4451, 0.7216], ["Al", 0.3665, 0.833, 0.9443], ["O", 0.5091, 0.5004, 0.6483], ["Al", 0.009, 0.1548, 0.8937], ["O", 0.5185, 0.5165, 0.9595], ["O", 0.6649, 0.5105, 0.6952], ["O", 0.6704, 0.1251, 0.7573], ["Ga", 0.6642, 0.2019, 0.8677], ["Ga", 0.928, 0.0576, 0.8218], ["O", 0.0234, 0.236, 0.8022], ["Ga", 0.0552, 0.1941, 0.7342], ["Ga", 0.2066, 0.1565, 0.6708], ["O", 0.8523, 0.3776, 0.7968], ["O", 0.9971, 0.565, 0.6481], ["O", 0.0677, 0.0692, 0.7042], ["Ga", 0.572, 0.1869, 0.736], ["O", 0.3226, 0.7456, 0.8517], ["O", 0.2586, 0.0269, 0.6928], ["O", 0.5722, 0.0075, 0.8566], ["Ga", 0.3362, 0.469, 0.6654], ["Ga", 0.335, 0.7468, 0.7213], ["O", 0.3178, 0.2067, 0.9607], ["O", 0.1436, 0.5551, 0.8031], ["Ga", 0.9884, 0.4364, 0.8817], ["Al", 0.2071, 0.0561, 0.7267], ["Ga", 0.5923, 0.9296, 0.6732], ["O", 0.5967, 0.2589, 0.8361], ["O", 0.4122, 0.7048, 0.958], ["Ga", 0.8717, 0.8556, 0.937], ["O", 0.1656, 0.3871, 0.7172], ["Al", 0.4376, 0.4096, 0.8251], ["Al", 0.353, 0.491, 0.7244], ["O", 0.0432, 0.9971, 0.651], ["O", 0.818, 0.2012, 0.9611], ["Ga", 0.7605, 0.8191, 0.7427], ["O", 0.995, 0.8101, 0.9167], ["O", 0.3714, 0.8327, 0.9081], ["O", 0.621, 0.52, 0.8199], ["O", 0.2827, 0.5976, 0.6475], ["Ga", 0.7421, 0.0476, 0.7321], ["O", 0.6328, 0.8131, 0.6517], ["O", 0.377, 0.8566, 0.7537], ["O", 0.709, 0.8235, 0.964], ["Ga", 0.8502, 0.5511, 0.6738], ["Ga", 0.3324, 0.5846, 0.8604], ["Ga", 0.9506, 0.882, 0.6828], ["O", 0.8064, 0.6757, 0.6511], ["Ga", 0.1292, 0.1386, 0.9436], ["Ga", 0.9609, 0.7197, 0.8819], ["O", 0.4681, 0.4601, 0.7453], ["Ga", 0.6061, 0.9178, 0.8272], ["O", 0.3556, 0.2754, 0.8509], ["O", 0.8388, 0.2305, 0.6478], ["Ga", 0.4014, 0.1468, 0.83], ["Ga", 0.6543, 0.5084, 0.7359], ["Ga", 0.0146, 0.7933, 0.8202], ["O", 0.1325, 0.767, 0.7932], ["Ga", 0.7144, 0.714, 0.8125], ["Al", 0.7432, 0.248, 0.6759], ["O", 0.0096, 0.4924, 0.9582], ["O", 0.0947, 0.8077, 0.8544], ["O", 0.5004, 0.3168, 0.9073], ["O", 0.8673, 0.4067, 0.6968], ["O", 0.1842, 0.1901, 0.9047], ["O", 0.1385, 0.4525, 0.8598], ["Ga", 0.6471, 0.1626, 0.9429], ["O", 0.8103, 0.677, 0.747], ["Ga", 0.4905, 0.3445, 0.9446]]}, "structure_after_r2scan": {"lattice_angstrom": [[9.567, 5.524, 0.0], [-9.567, 5.524, 0.0], [0.0, 0.0, 45.975]], "sites_fractional": [["Ga", 0.9955, 0.5013, 0.6107], ["Ga", 0.1706, 0.8336, 0.6093], ["Ga", 0.0021, 0.9982, 0.6111], ["Ga", 0.1659, 0.329, 0.6098], ["Ga", 0.3275, 0.6588, 0.6091], ["Ga", 0.3384, 0.1686, 0.6083], ["Ga", 0.5035, 0.5013, 0.6079], ["Ga", 0.662, 0.8331, 0.6112], ["Ga", 0.5024, 0.0033, 0.6083], ["Ga", 0.6693, 0.3344, 0.611], ["Ga", 0.8304, 0.668, 0.6111], ["Ga", 0.8341, 0.1756, 0.6119], ["N", 0.1649, 0.6649, 0.5955], ["N", 0.3348, 0.001, 0.5952], ["N", 0.1669, 0.1629, 0.5959], ["N", 0.3338, 0.4961, 0.5955], ["N", 0.4955, 0.8306, 0.5967], ["N", 0.5043, 0.3353, 0.5956], ["N", 0.6674, 0.6718, 0.5959], ["N", 0.8334, 0.0024, 0.599], ["N", 0.6671, 0.1697, 0.5952], ["N", 0.8305, 0.5018, 0.5963], ["N", 0.0005, 0.8313, 0.5971], ["N", 0.0044, 0.3382, 0.5967], ["Ga", 0.1661, 0.6661, 0.5536], ["Ga", 0.3335, 1.0, 0.5533], ["Ga", 0.1665, 0.166, 0.5537], ["Ga", 0.333, 0.4992, 0.5534], ["Ga", 0.4994, 0.8328, 0.5539], ["Ga", 0.5013, 0.3335, 0.5535], ["Ga", 0.6674, 0.6679, 0.5537], ["Ga", 0.8334, 0.0008, 0.5551], ["Ga", 0.6673, 0.1679, 0.5536], ["Ga", 0.8328, 0.5002, 0.5541], ["Ga", 0.9999, 0.8328, 0.5543], ["Ga", 0.0006, 0.3344, 0.5543], ["N", 0.0, 0.5, 0.5399], ["N", 0.1667, 0.8333, 0.5399], ["N", 0.0, 0.0, 0.5399], ["N", 0.1667, 0.3333, 0.5399], ["N", 0.3333, 0.6667, 0.5399], ["N", 0.3333, 0.1667, 0.5399], ["N", 0.5, 0.5, 0.5399], ["N", 0.6667, 0.8333, 0.5399], ["N", 0.5, 0.0, 0.5399], ["N", 0.6667, 0.3333, 0.5399], ["N", 0.8333, 0.6667, 0.5399], ["N", 0.8333, 0.1667, 0.5399], ["Ga", 0.0, 0.5, 0.4973], ["Ga", 0.1667, 0.8333, 0.4973], ["Ga", 0.0, 0.0, 0.4973], ["Ga", 0.1667, 0.3333, 0.4973], ["Ga", 0.3333, 0.6667, 0.4973], ["Ga", 0.3333, 0.1667, 0.4973], ["Ga", 0.5, 0.5, 0.4973], ["Ga", 0.6667, 0.8333, 0.4973], ["Ga", 0.5, 0.0, 0.4973], ["Ga", 0.6667, 0.3333, 0.4973], ["Ga", 0.8333, 0.6667, 0.4973], ["Ga", 0.8333, 0.1667, 0.4973], ["N", 0.1667, 0.6667, 0.4834], ["N", 0.3333, 1.0, 0.4834], ["N", 0.1667, 0.1667, 0.4834], ["N", 0.3333, 0.5, 0.4834], ["N", 0.5, 0.8333, 0.4834], ["N", 0.5, 0.3333, 0.4834], ["N", 0.6667, 0.6667, 0.4834], ["N", 0.8333, 1.0, 0.4834], ["N", 0.6667, 0.1667, 0.4834], ["N", 0.8333, 0.5, 0.4834], ["N", 0.0, 0.8333, 0.4834], ["N", 1.0, 0.3333, 0.4834], ["Ga", 0.1667, 0.6667, 0.4408], ["Ga", 0.3333, 1.0, 0.4408], ["Ga", 0.1667, 0.1667, 0.4408], ["Ga", 0.3333, 0.5, 0.4408], ["Ga", 0.5, 0.8333, 0.4408], ["Ga", 0.5, 0.3333, 0.4408], ["Ga", 0.6667, 0.6667, 0.4408], ["Ga", 0.8333, 1.0, 0.4408], ["Ga", 0.6667, 0.1667, 0.4408], ["Ga", 0.8333, 0.5, 0.4408], ["Ga", 0.0, 0.8333, 0.4408], ["Ga", 1.0, 0.3333, 0.4408], ["N", 0.0, 0.5, 0.4269], ["N", 0.1667, 0.8333, 0.4269], ["N", 0.0, 0.0, 0.4269], ["N", 0.1667, 0.3333, 0.4269], ["N", 0.3333, 0.6667, 0.4269], ["N", 0.3333, 0.1667, 0.4269], ["N", 0.5, 0.5, 0.4269], ["N", 0.6667, 0.8333, 0.4269], ["N", 0.5, 0.0, 0.4269], ["N", 0.6667, 0.3333, 0.4269], ["N", 0.8333, 0.6667, 0.4269], ["N", 0.8333, 0.1667, 0.4269], ["Ga", 0.0, 0.5, 0.3843], ["Ga", 0.1667, 0.8333, 0.3843], ["Ga", 0.0, 0.0, 0.3843], ["Ga", 0.1667, 0.3333, 0.3843], ["Ga", 0.3333, 0.6667, 0.3843], ["Ga", 0.3333, 0.1667, 0.3843], ["Ga", 0.5, 0.5, 0.3843], ["Ga", 0.6667, 0.8333, 0.3843], ["Ga", 0.5, 0.0, 0.3843], ["Ga", 0.6667, 0.3333, 0.3843], ["Ga", 0.8333, 0.6667, 0.3843], ["Ga", 0.8333, 0.1667, 0.3843], ["N", 0.1667, 0.6667, 0.3704], ["N", 0.3333, 1.0, 0.3704], ["N", 0.1667, 0.1667, 0.3704], ["N", 0.3333, 0.5, 0.3704], ["N", 0.5, 0.8333, 0.3704], ["N", 0.5, 0.3333, 0.3704], ["N", 0.6667, 0.6667, 0.3704], ["N", 0.8333, 1.0, 0.3704], ["N", 0.6667, 0.1667, 0.3704], ["N", 0.8333, 0.5, 0.3704], ["N", 0.0, 0.8333, 0.3704], ["N", 1.0, 0.3333, 0.3704], ["H", 0.3333, 1.0, 0.3482], ["H", 0.1667, 0.1667, 0.3482], ["H", 0.3333, 0.5, 0.3482], ["H", 0.5, 0.8333, 0.3482], ["H", 0.6667, 0.6667, 0.3482], ["H", 0.6667, 0.1667, 0.3482], ["H", 0.8333, 0.5, 0.3482], ["H", 0.0, 0.8333, 0.3482], ["H", 1.0, 0.3333, 0.3482], ["Ga", 0.0016, 0.5005, 0.9991], ["Ga", 0.167, 0.8302, 0.9984], ["Ga", 0.0019, 0.9953, 0.0025], ["Ga", 0.1608, 0.3283, 0.0002], ["Ga", 0.3417, 0.6683, 0.9983], ["Ga", 0.3295, 0.169, 0.9996], ["Ga", 0.5031, 0.5033, 0.0008], ["Ga", 0.6749, 0.8366, 0.0023], ["Ga", 0.4998, 0.9999, 0.0009], ["Ga", 0.6638, 0.3319, 0.0007], ["Ga", 0.8355, 0.6641, 0.9999], ["Ga", 0.8307, 0.1684, 0.0008], ["N", 0.1725, 0.6655, 0.0129], ["N", 0.3312, 0.0008, 0.0126], ["N", 0.1657, 0.167, 0.0151], ["N", 0.3315, 0.4981, 0.0124], ["N", 0.5037, 0.8345, 0.0142], ["N", 0.498, 0.3345, 0.0141], ["N", 0.6698, 0.6655, 0.0151], ["N", 0.8383, 0.0059, 0.0145], ["N", 0.6635, 0.1653, 0.0147], ["N", 0.8331, 0.4953, 0.0138], ["N", 0.0032, 0.8282, 0.0151], ["N", 0.9983, 0.3341, 0.0144], ["Ga", 0.1675, 0.6664, 0.0557], ["Ga", 0.3322, 0.9999, 0.0558], ["Ga", 0.1669, 0.1671, 0.0569], ["Ga", 0.3328, 0.5, 0.0559], ["Ga", 0.5, 0.8332, 0.0565], ["Ga", 0.4996, 0.3335, 0.0564], ["Ga", 0.6676, 0.6661, 0.0569], ["Ga", 0.8343, 0.0014, 0.0568], ["Ga", 0.6663, 0.1666, 0.0568], ["Ga", 0.8336, 0.4996, 0.0562], ["Ga", 0.0007, 0.8319, 0.0568], ["Ga", 0.9998, 0.3339, 0.0565], ["N", 0.0, 0.5, 0.0704], ["N", 0.1667, 0.8333, 0.0704], ["N", 0.0, 0.0, 0.0704], ["N", 0.1667, 0.3333, 0.0704], ["N", 0.3333, 0.6667, 0.0704], ["N", 0.3333, 0.1667, 0.0704], ["N", 0.5, 0.5, 0.0704], ["N", 0.6667, 0.8333, 0.0704], ["N", 0.5, 0.0, 0.0704], ["N", 0.6667, 0.3333, 0.0704], ["N", 0.8333, 0.6667, 0.0704], ["N", 0.8333, 0.1667, 0.0704], ["Ga", 0.0, 0.5, 0.113], ["Ga", 0.1667, 0.8333, 0.113], ["Ga", 0.0, 0.0, 0.113], ["Ga", 0.1667, 0.3333, 0.113], ["Ga", 0.3333, 0.6667, 0.113], ["Ga", 0.3333, 0.1667, 0.113], ["Ga", 0.5, 0.5, 0.113], ["Ga", 0.6667, 0.8333, 0.113], ["Ga", 0.5, 0.0, 0.113], ["Ga", 0.6667, 0.3333, 0.113], ["Ga", 0.8333, 0.6667, 0.113], ["Ga", 0.8333, 0.1667, 0.113], ["N", 0.1667, 0.6667, 0.1269], ["N", 0.3333, 1.0, 0.1269], ["N", 0.1667, 0.1667, 0.1269], ["N", 0.3333, 0.5, 0.1269], ["N", 0.5, 0.8333, 0.1269], ["N", 0.5, 0.3333, 0.1269], ["N", 0.6667, 0.6667, 0.1269], ["N", 0.8333, 1.0, 0.1269], ["N", 0.6667, 0.1667, 0.1269], ["N", 0.8333, 0.5, 0.1269], ["N", 0.0, 0.8333, 0.1269], ["N", 1.0, 0.3333, 0.1269], ["Ga", 0.1667, 0.6667, 0.1695], ["Ga", 0.3333, 1.0, 0.1695], ["Ga", 0.1667, 0.1667, 0.1695], ["Ga", 0.3333, 0.5, 0.1695], ["Ga", 0.5, 0.8333, 0.1695], ["Ga", 0.5, 0.3333, 0.1695], ["Ga", 0.6667, 0.6667, 0.1695], ["Ga", 0.8333, 1.0, 0.1695], ["Ga", 0.6667, 0.1667, 0.1695], ["Ga", 0.8333, 0.5, 0.1695], ["Ga", 0.0, 0.8333, 0.1695], ["Ga", 1.0, 0.3333, 0.1695], ["N", 0.0, 0.5, 0.1834], ["N", 0.1667, 0.8333, 0.1834], ["N", 0.0, 0.0, 0.1834], ["N", 0.1667, 0.3333, 0.1834], ["N", 0.3333, 0.6667, 0.1834], ["N", 0.3333, 0.1667, 0.1834], ["N", 0.5, 0.5, 0.1834], ["N", 0.6667, 0.8333, 0.1834], ["N", 0.5, 0.0, 0.1834], ["N", 0.6667, 0.3333, 0.1834], ["N", 0.8333, 0.6667, 0.1834], ["N", 0.8333, 0.1667, 0.1834], ["Ga", 0.0, 0.5, 0.226], ["Ga", 0.1667, 0.8333, 0.226], ["Ga", 0.0, 0.0, 0.226], ["Ga", 0.1667, 0.3333, 0.226], ["Ga", 0.3333, 0.6667, 0.226], ["Ga", 0.3333, 0.1667, 0.226], ["Ga", 0.5, 0.5, 0.226], ["Ga", 0.6667, 0.8333, 0.226], ["Ga", 0.5, 0.0, 0.226], ["Ga", 0.6667, 0.3333, 0.226], ["Ga", 0.8333, 0.6667, 0.226], ["Ga", 0.8333, 0.1667, 0.226], ["N", 0.1667, 0.6667, 0.2399], ["N", 0.3333, 1.0, 0.2399], ["N", 0.1667, 0.1667, 0.2399], ["N", 0.3333, 0.5, 0.2399], ["N", 0.5, 0.8333, 0.2399], ["N", 0.5, 0.3333, 0.2399], ["N", 0.6667, 0.6667, 0.2399], ["N", 0.8333, 1.0, 0.2399], ["N", 0.6667, 0.1667, 0.2399], ["N", 0.8333, 0.5, 0.2399], ["N", 0.0, 0.8333, 0.2399], ["N", 1.0, 0.3333, 0.2399], ["H", 0.3333, 1.0, 0.2621], ["H", 0.1667, 0.1667, 0.2621], ["H", 0.3333, 0.5, 0.2621], ["H", 0.5, 0.8333, 0.2621], ["H", 0.6667, 0.6667, 0.2621], ["H", 0.6667, 0.1667, 0.2621], ["H", 0.8333, 0.5, 0.2621], ["H", 0.0, 0.8333, 0.2621], ["H", 1.0, 0.3333, 0.2621], ["Ga", 0.6375, 0.6902, 0.8767], ["O", 0.2251, 0.8407, 0.648], ["O", 0.6152, 0.3001, 0.9613], ["O", 0.3244, 0.4998, 0.8243], ["Ga", 0.514, 0.3357, 0.6744], ["Al", 0.5579, 0.6894, 0.9444], ["Al", 0.4902, 0.7853, 0.7659], ["O", 0.3652, 0.1691, 0.6485], ["O", 0.6446, 0.7966, 0.8423], ["Ga", 0.1692, 0.6675, 0.6647], ["O", 0.3489, 0.3206, 0.6912], ["O", 0.4431, 0.6006, 0.6941], ["O", 0.5265, 0.0287, 0.6483], ["O", 0.1986, 0.1943, 0.7496], ["O", 0.6009, 0.8655, 0.7344], ["Ga", 0.3743, 0.9175, 0.8734], ["O", 0.3818, 0.281, 0.7998], ["Ga", 0.7402, 0.4386, 0.8261], ["Ga", 0.6338, 0.6639, 0.6744], ["Ga", 0.1271, 0.4048, 0.8204], ["O", 0.6686, 0.1783, 0.9051], ["O", 0.8734, 0.0205, 0.7465], ["O", 0.6369, 0.7557, 0.7779], ["O", 0.7664, 0.8146, 0.6992], ["O", 0.3529, 0.0716, 0.8693], ["O", 0.8783, 0.6119, 0.8106], ["O", 0.3305, 0.9976, 0.8087], ["O", 0.0263, 0.9775, 0.9641], ["O", 0.6774, 0.3625, 0.652], ["Al", 0.9781, 0.3283, 0.9454], ["O", 0.6775, 0.7476, 0.9147], ["O", 0.113, 0.8988, 0.7464], ["O", 0.9279, 0.2737, 0.7445], ["O", 0.4095, 0.8698, 0.6908], ["Ga", 0.3373, 0.2193, 0.8871], ["O", 0.1869, 0.3064, 0.6493], ["O", 0.3538, 0.6372, 0.7466], ["O", 0.1549, 0.6324, 0.7039], ["O", 0.4488, 0.813, 0.8018], ["O", 0.8208, 0.3752, 0.8587], ["Al", 0.9806, 0.5586, 0.7887], ["O", 0.4481, 0.5851, 0.8828], ["O", 0.5638, 0.2093, 0.6958], ["O", 0.3694, 0.1122, 0.747], ["O", 0.9693, 0.7327, 0.6951], ["Ga", 0.2619, 0.7475, 0.8129], ["O", 0.1903, 0.7956, 0.9587], ["O", 0.497, 0.9966, 0.9599], ["O", 0.9895, 0.5911, 0.9018], ["O", 0.9256, 0.0471, 0.9226], ["Ga", 0.8301, 0.2227, 0.7831], ["O", 0.6019, 0.3523, 0.7543], ["O", 0.1051, 0.2904, 0.9609], ["O", 0.899, 0.8831, 0.8116], ["Ga", 0.9798, 0.7211, 0.7348], ["O", 0.9853, 0.3104, 0.9074], ["O", 0.8605, 0.6634, 0.9612], ["O", 0.9591, 0.1145, 0.8584], ["O", 0.9878, 0.5697, 0.7497], ["O", 0.7775, 0.6585, 0.8651], ["Ga", 0.3639, 0.999, 0.6693], ["O", 0.7174, 0.0878, 0.6936], ["Ga", 0.3922, 0.2888, 0.7613], ["Ga", 0.2706, 0.9399, 0.7715], ["O", 0.7526, 0.0546, 0.8075], ["Ga", 0.007, 0.6729, 0.9396], ["Ga", 0.0131, 0.4499, 0.7218], ["Al", 0.3593, 0.8349, 0.9438], ["O", 0.5034, 0.5007, 0.6485], ["Al", 0.0019, 0.1609, 0.8936], ["O", 0.5136, 0.5184, 0.9595], ["O", 0.6578, 0.5131, 0.6953], ["O", 0.6611, 0.1302, 0.7573], ["Ga", 0.6512, 0.2062, 0.8676], ["Ga", 0.9164, 0.0622, 0.8216], ["O", 0.0104, 0.2403, 0.8019], ["Ga", 0.0463, 0.1989, 0.7342], ["Ga", 0.1995, 0.1573, 0.6708], ["O", 0.8393, 0.3818, 0.7968], ["O", 0.9927, 0.5682, 0.6483], ["O", 0.0591, 0.0739, 0.704], ["Ga", 0.5602, 0.1892, 0.736], ["O", 0.3097, 0.75, 0.8513], ["O", 0.2476, 0.0259, 0.6929], ["O", 0.5577, 0.0128, 0.8563], ["Ga", 0.3307, 0.4692, 0.6658], ["Ga", 0.3228, 0.7545, 0.7218], ["O", 0.3142, 0.2072, 0.9604], ["O", 0.1302, 0.5557, 0.8026], ["Ga", 0.9754, 0.4389, 0.8821], ["Al", 0.1968, 0.0595, 0.7267], ["Ga", 0.5837, 0.9292, 0.6738], ["O", 0.5851, 0.266, 0.8362], ["O", 0.4053, 0.7064, 0.9576], ["Ga", 0.8613, 0.8644, 0.9362], ["O", 0.1581, 0.3931, 0.7176], ["Al", 0.4267, 0.4187, 0.8247], ["Al", 0.3444, 0.5006, 0.725], ["O", 0.0364, 0.9979, 0.6509], ["O", 0.8138, 0.2024, 0.9611], ["Ga", 0.7506, 0.8252, 0.7426], ["O", 0.9814, 0.8123, 0.9172], ["O", 0.3606, 0.839, 0.9075], ["O", 0.6096, 0.5281, 0.8195], ["O", 0.2776, 0.5988, 0.6478], ["Ga", 0.7358, 0.0562, 0.7319], ["O", 0.6248, 0.8133, 0.6518], ["O", 0.3676, 0.866, 0.7539], ["O", 0.7022, 0.8244, 0.9638], ["Ga", 0.8449, 0.5543, 0.674], ["Ga", 0.3189, 0.5894, 0.8607], ["Ga", 0.9429, 0.8843, 0.6827], ["O", 0.801, 0.6775, 0.6511], ["Ga", 0.1246, 0.142, 0.9435], ["Ga", 0.9473, 0.7222, 0.8823], ["O", 0.4581, 0.4664, 0.7454], ["Ga", 0.5931, 0.9223, 0.8275], ["O", 0.3464, 0.286, 0.8509], ["O", 0.8349, 0.2374, 0.6475], ["Ga", 0.3902, 0.1568, 0.8298], ["Ga", 0.6434, 0.5131, 0.7359], ["Ga", 0.0052, 0.7988, 0.8207], ["O", 0.1221, 0.7705, 0.7937], ["Ga", 0.7038, 0.7215, 0.8123], ["Al", 0.7365, 0.2506, 0.6757], ["O", 0.0071, 0.4939, 0.9584], ["O", 0.0825, 0.8139, 0.8553], ["O", 0.4948, 0.3285, 0.9067], ["O", 0.8593, 0.4093, 0.6967], ["O", 0.1765, 0.1951, 0.9047], ["O", 0.1251, 0.458, 0.8598], ["Ga", 0.643, 0.1627, 0.9427], ["O", 0.7988, 0.6815, 0.7473], ["Ga", 0.487, 0.3467, 0.9444]]}, "definitions": "The barrier for holes is the channel's valence edge less the insulator's, and that for electrons is the insulator's conduction edge less the channel's. By our own rule, the glass's valence edge passes over one filled level for every 20 anions, which in oxides usually puts it 0.2 to 0.7 eV under the highest, and with nitrogen can put it further. Its conduction edge passes over up to as many empty levels that are spread over fewer than ten atoms.", "run_times": ["r²SCAN and HSE06 on the channel's crystal (4 atoms): 11 s on 16 vCPUs (Intel Xeon).", "melt, quench and vibrations of the glass with PET-MAD, 6 runs (125 atoms): 2,249 to 2,821 s each on 4 vCPUs (AMD EPYC).", "r²SCAN relaxation of the glass in the DFT code, 6 runs (125 atoms): 115 to 425 s each on 16 vCPUs (AMD EPYC, Intel Xeon).", "levels of the glass in the DFT code, once with HSE06 and twice with dielectric-dependent PBE0, 6 runs (125 atoms): 427 to 849 s each on 16 vCPUs (AMD EPYC, Intel Xeon).", "melt and quench of the insulator on the channel with PET-MAD, 10 runs (302 atoms): 1,309 to 2,416 s each on 16 vCPUs (AMD EPYC, Intel Xeon).", "r²SCAN relaxation of the stack in the DFT code, 10 runs (392 atoms): 257 to 1,077 s each on 16 vCPUs (AMD EPYC, Intel Xeon)."]}